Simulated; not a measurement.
{"formula": "Pd8SiP2", "space_group": "C2/m", "property": "relaxed structure and formation energy", "method": {"name": "r²SCAN", "program": "dft", "known_error": "On alloys and other crystals with few anions or none in our tests, it missed measured formation enthalpies by 0.05 eV per atom and volumes by 1.5% on average. Its competing phases and elements may have used any of our builds. Put on one zero, their energies agreed within 0.13 meV per atom in nine of ten, but about one magnetic run in fifty ended in another state."}, "notes": ["A learned potential took the relaxation's first steps, and DFT finished it. No distortion of lower symmetry was looked for, except any that an order of spins or orbitals brings, so the crystal may be unstable against one.", "The hull is built from a list of measured and predicted phases of these elements, in the same method. Most of those were relaxed by a learned potential and then loosely by DFT, which in a few left the potential's cell as it was.", "In our tests the cohesive energies of 22 transition metals missed by 0.4 eV per atom on average, and a compound carries its elements' errors in proportion.", "The states at the Fermi level are averaged over about 0.1 eV.", "A label such as Pd1 counts that element's sites, in the structure's order.", "The formation energy is relative to fcc Pd (ferromagnetic in r²SCAN, unlike the real metal; the moments lower that metal by about 10 meV per Pd atom), diamond Si and black P (measured enthalpies usually start from red P or else from white P, which lies higher).", "Our list of phases has no other structure of this formula, so none was compared."], "structure": {"cell": {"a": 14.422, "b": 4.037, "c": 5.839, "beta": 111.47}, "sites": [["Pd", "4i", 0.0895, 0, 0.4572], ["Pd", "4i", 0.1767, 0, 0.9752], ["Pd", "4i", 0.3045, 0, 0.6798], ["Pd", "4i", 0.4648, 0, 0.1936], ["Si", "2a", 0, 0, 0], ["P", "4i", 0.327, 0, 0.3128]], "relaxed_in": "r²SCAN", "before_relaxation": {"source": "a guess, made by putting other elements into a known structure and scaling its cell", "space_group": "C2/m", "cell": {"a": 14.235, "b": 4.066, "c": 6.004, "beta": 111.48}, "sites": [["Pd", "4i", 0.0884, 0, 0.4428], ["Pd", "4i", 0.1691, 0, 0.9603], ["Pd", "4i", 0.3054, 0, 0.7009], ["Pd", "4i", 0.4699, 0, 0.1916], ["Si", "2a", 0, 0, 0], ["P", "4i", 0.3242, 0, 0.3171]]}}, "values": {"formation_energy_eV_per_atom": -0.514, "energy_above_hull_meV_per_atom": 42, "cohesive_energy_eV_per_atom": 4.54, "band_gap_eV": 0.0, "states_at_fermi_level_per_eV_per_atom": 0.35, "unenhanced_sommerfeld_coefficient_mJ_per_K2_per_mol_of_atoms": 0.83, "density_g_per_cm3": 9.88, "volume_Å3_per_atom": 14.38, "magnetic_order": "none", "dimensions_of_bonding": 3, "is_polar": false, "nearest_neighbours_Å": {"Pd–P": 2.28, "Pd–Si": 2.46}, "neighbours": {"Pd1": "2 P at 2.48 Å, 1 Si at 2.50 Å and 7 Pd at 2.77 to 2.89 Å", "Pd2": "3 P (1 at 2.34 and 2 at 2.62 Å), 1 Si at 2.61 Å and 8 Pd at 2.78 to 2.95 Å", "Pd3": "3 P (1 at 2.28 and 2 at 2.78 Å) and 10 Pd at 2.79 to 3.13 Å", "Pd4": "1 P at 2.33 Å, 2 Si at 2.46 Å and 9 Pd at 2.77 to 3.16 Å", "Si": "8 Pd (4 at 2.46, 2 at 2.50 and 2 at 2.61 Å) [cube]", "P": "9 Pd at 2.28 to 2.78 Å"}, "lowest_mixture_of_other_formulas": [{"formula": "Pd3P", "space_group": "Pnma", "share_of_atoms": 0.727, "formation_energy_eV_per_atom": -0.509, "structure_is_from": "the Materials Project"}, {"formula": "Pd2Si", "space_group": "P-62m", "share_of_atoms": 0.273, "formation_energy_eV_per_atom": -0.683, "structure_is_from": "the Materials Project"}], "energy_above_that_mixture_meV_per_atom": 42}, "notes_on_the_results": {"notes": ["Through its 2 P, Pd1 shares edges with 2 Pd, and corners with 12 Pd (Pd–P–Pd 72 to 150°). Through their 3 P, Pd2 and Pd3 each share edges with 4 Pd, and corners with 16 Pd (Pd–P–Pd 66 to 150°). Through its 1 P, Pd4 shares corners with 8 Pd (Pd–P–Pd 68 to 135°). That count leaves out Si.", "No lower state came from starting with parallel spins."]}, "run_times": {"relaxation_and_ground_state": ["The learned potential PET-MAD, first guess at the structure, which DFT may not use (11 atoms): 13 s on 4 vCPUs (AMD EPYC).", "r²SCAN single point, 2 runs (11 atoms): 14 s (64 k-points, spin-polarised) and 14 s (243 k-points, light settings) on 4 vCPUs.", "r²SCAN single point, 3 runs (11 atoms): from 9 s to 9 s (both of those: 243 k-points, spin-polarised, light settings) on 16 vCPUs (AMD EPYC), summing to 27 s.", "r²SCAN relaxation, 2 runs (11 atoms): 17 s (243 k-points, 6 steps) and 19 s (560 k-points, 5 steps) on 16 vCPUs (AMD EPYC).", "r²SCAN single point with band energies (11 atoms, 336 k-points, bands at 431 k-points): 15 s on 16 vCPUs (AMD EPYC).", "Together these used 24 vCPU-minutes."]}}